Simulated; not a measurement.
{"molecule": "c-C4F7", "what": "The cross section and rate for the ionisation of heptafluorocyclobutyl radical by electrons, with its polarisability, in the gas", "formula": "C4F7", "smiles": "F[C]1C(F)(F)C(F)(F)C1(F)F", "about": "Each species is calculated as one molecule in vacuum, in its lowest form found. Molecules are chosen to fill series, and some have never been made.", "series": ["The ions of perfluorinated radicals, in the gas"], "method": {"structure": "The lowest form found of the neutral, a doublet, from starts that the learned potential OrbMol-v2 proposed. It was relaxed in ωB97X-D3(BJ), in PySCF.", "cross_section": "The binary-encounter-Bethe (BEB) model of Kim and Rudd (Phys. Rev. A 50, 3954), a formula with no fitted constant, on the binding and kinetic energies of Hartree–Fock orbitals from PySCF 2.15.1. Those are in def2-TZVP. The level with the largest share (100%) of the orbital that ωB97X-D3(BJ)'s ion lacks is moved to ωB97M-V's vertical ionisation energy, as is any that lies above that, and the others keep Hartree–Fock's energies, which are often too deep. The rates depend strongly on those levels, so they're rougher than the peak. It's the total over all the ions that a collision gives, but leaves out excitation followed by autoionisation. Orbitals of like energies are listed together.", "on_G₀W₀'s_levels": "The same sum, on ωB97X-D3(BJ)'s orbitals in that basis, with their binding energies from PySCF's G₀W₀ (density-fitted, by analytic continuation), and with no level moved. Each estimates a band of the photoelectron spectrum, without spin–orbit coupling, though beyond about 20 eV a real band often breaks up into satellites. Levels that DFT puts deeper than 40 eV only keep DFT's energies, and are marked so. A level's make-up is Löwdin's, in the free atoms' orbitals. Each spin has levels of its own, which only roughly stand for the ion's multiplets.", "dipole_and_polarisability": "ωB97M-V without its VV10 term, in PySCF, with all electrons in x2c-TZVPPall and diffuse functions. The polarisability is the electronic part alone, from the dipole in small static fields."}, "checks_against_measurements": ["On 13 measured peak cross sections of main-group molecules (etchants, CO2 and halides of Si, Ga, Ge and Sn), BEB on Hartree–Fock's levels is off by a mean of 1.54 Å² (20.6%), and it misses the limits that were set beforehand (20% in values, 50% in their differences, and 85% of those with the right sign). Its mean signed error is -9.8%, and its largest is 3.71 Å². Its differences between related molecules are 38% off, and 10 of the 11 that are clearly not zero have the right sign. On those 13, BEB on G₀W₀'s levels is off by 22.7%, and misses the limits too. On 7 more (alcohols, oxides of nitrogen and C2H2), which are too few to judge, the two are off by 12.5% and 20.6%, or 16.1% and 19.5% with a rough value for SiMe4.", "The rates, and the cross sections away from the peak, aren't checked.", "On 240 measured photoelectron bands up to 20 eV, of 50 small closed-shell molecules with no metal (matched in order), G₀W₀ is off by a mean of 0.24 eV (1.6%) and at most 1.0 eV, which passes the limit of 3% that was set beforehand. On 58 measured first bands of closed shells, many with heavy atoms, G₀W₀ is off by a mean of 0.15 eV (1.3%) and at most 0.5 eV, which passes the limit of 3% that was set beforehand. Radicals' aren't checked.", "On 16 measured polarisabilities (of hydrides, halides, three metallocenes and OsO4), ωB97M-V is off by a mean of 0.31 Å³ (3.6%), which passes the limit of 6% that was set beforehand, as do its trends. It had no case like this one, so this counts as unchecked."], "vertical_ionisation_energy_eV": {"ωB97M-V": 10.64, "PBE0-D3(BJ)": 10.79, "r²SCAN-D4": 10.62, "B2GP-PLYP-D3(BJ)": 10.76}, "Hartree–Fock_orbitals_[binding_eV,kinetic_eV,electrons]": [[12.7, 58.0, 1, "moved to the ionisation energy"], [14.1, 69.5, 2], [16.3, 77.3, 2], [16.6, 78.0, 2], [18.3, 93.9, 4], [18.9, 90.9, 4], [19.4, 86.2, 3], [20.0, 84.4, 8], [20.4, 84.8, 2], [21.4, 81.7, 2], [22.0, 75.9, 5], [22.4, 69.6, 2], [22.8, 73.9, 1], [23.4, 57.1, 2], [23.5, 70.6, 2], [23.8, 71.7, 1], [24.4, 80.0, 2], [26.5, 69.4, 1], [27.2, 68.9, 3], [32.9, 51.0, 1], [33.8, 50.1, 1], [45.0, 105.4, 6], [46.6, 97.1, 7], [47.2, 91.8, 1], [311.8, 436.2, 8], [717.4, 1013.4, 14]], "BEB_cross_section_Å²": {"12 eV": 0.053, "15 eV": 0.204, "20 eV": 0.812, "30 eV": 3.91, "50 eV": 8.19, "70 eV": 10.2, "100 eV": 11.3, "200 eV": 10.8, "500 eV": 7.29, "1000 eV": 4.69}, "its_peak": {"eV": 123, "Å²": 11.5}, "BEB_rate_coefficient_for_Maxwellian_electrons_m³_per_s": {"kT = 2 eV": {"value": 3.6e-17, "with_the_methods'_highest_and_lowest_ionisation_energies": [3.4e-17, 3.6e-17]}, "kT = 3 eV": {"value": 4.2e-16, "with_the_methods'_highest_and_lowest_ionisation_energies": [4e-16, 4.2e-16]}, "kT = 5 eV": {"value": 4.4e-15, "with_the_methods'_highest_and_lowest_ionisation_energies": [4.3e-15, 4.4e-15]}, "kT = 10 eV": {"value": 3.9e-14, "with_the_methods'_highest_and_lowest_ionisation_energies": [3.8e-14, 3.9e-14]}}, "on_G₀W₀'s_levels": {"G₀W₀_levels_[binding_eV,kinetic_eV,electrons,make-up]": [[10.8, 62.7, 1, "63% C 2p, 31% F 2p"], [12.6, 76.2, 2, "57% F 2p, 36% C 2p"], [14.6, 82.9, 3, "67% F 2p, 20% C 2p"], [14.9, 83.5, 1, "69% F 2p, 22% C 2p"], [15.8, 95.9, 4, "100% F 2p"], [16.3, 91.7, 4, "99% F 2p"], [16.8, 87.0, 3, "98% F 2p"], [17.3, 84.9, 7, "95% F 2p"], [17.9, 83.0, 3, "92% F 2p"], [18.8, 81.9, 1, "86% F 2p"], [19.7, 81.1, 3, "78% F 2p"], [19.8, 68.3, 4, "64% F 2p, 32% C 2p"], [20.0, 80.9, 1, "78% F 2p"], [20.8, 51.3, 2, "54% C 2p, 42% F 2p"], [20.9, 73.0, 2, "66% F 2p"], [21.5, 74.3, 2, "67% F 2p, 20% C 2p"], [22.1, 84.2, 2, "71% F 2p"], [24.0, 71.8, 4, "39% F 2p, 25% C 2s"], [29.0, 51.8, 2, "43% C 2p, 38% C 2s"], [38.6, 105.9, 6, "82% F 2s"], [40.3, 96.0, 7, "73% F 2s"], [40.9, 91.4, 1, "71% F 2s, 23% C 2s"], [285.2, 435.7, 8, "99% C 1s", "DFT's"], [675.5, 1012.8, 14, "100% F 1s", "DFT's"]], "BEB_cross_section_Å²": {"12 eV": 0.0405, "15 eV": 0.273, "20 eV": 1.63, "30 eV": 5.73, "50 eV": 10.6, "70 eV": 12.8, "100 eV": 13.8, "200 eV": 12.8, "500 eV": 8.53, "1000 eV": 5.45}, "its_peak": {"eV": 115, "Å²": 13.9}, "BEB_rate_coefficient_for_Maxwellian_electrons_m³_per_s": {"kT = 2 eV": 5.2e-17, "kT = 3 eV": 6.7e-16, "kT = 5 eV": 6.9e-15, "kT = 10 eV": 5.5e-14}, "agreement": "Its first level, at 10.84 eV, is 2% above ωB97M-V's vertical ionisation energy. Its peak is 21% above that on Hartree–Fock's levels, and its rate at kT = 3 eV is 60% above theirs."}, "in_ωB97M-V": {"dipole_moment_D": 1.01, "mean_polarisability_Å³": 7.73}, "atoms_in_ωB97X-D3(BJ)_Å": "F 0.000 0.000 0.000; C 1.224 -0.416 -0.156; C 1.788 -1.775 -0.410; F 1.449 -2.357 -1.578; F 1.614 -2.689 0.565; C 3.204 -1.086 -0.412; F 3.843 -1.162 -1.583; F 4.010 -1.498 0.571; C 2.528 0.311 -0.141; F 2.883 0.885 1.027; F 2.718 1.222 -1.116", "run_times": ["ωB97X-D3(BJ) relaxations of a neutral species, with its vibrations, and its single points in four functionals and with spin–orbit coupling, and its ions at that structure, its Hartree–Fock orbitals and its dipole in small fields, in PySCF (11 atoms): 1,631 s on 8 vCPUs (AMD EPYC).", "ωB97X-D3(BJ) single points of a neutral and its cation, with the neutral's Hartree–Fock orbitals and G0W0 levels, in PySCF (11 atoms): 256 s on 8 vCPUs (AMD EPYC)."]}